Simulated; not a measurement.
{"formula": "FeCo2", "space_group": "C2/m", "property": "relaxed structure and formation energy", "method": {"name": "r²SCAN", "program": "dft", "known_error": "On magnetic metals in our tests, it missed measured formation enthalpies by 0.08 eV per atom and volumes by 2% on average. Its competing phases and elements may have used any of our builds. Put on one zero, their energies agreed within 0.13 meV per atom in nine of ten, but about one magnetic run in fifty ended in another state."}, "notes": ["A learned potential took the relaxation's first steps, and DFT finished it. No distortion of lower symmetry was looked for, except any that an order of spins or orbitals brings, so the crystal may be unstable against one.", "The hull is built from a list of measured and predicted phases of these elements, in the same method. Most of those were relaxed by a learned potential and then loosely by DFT, which in a few left the potential's cell as it was.", "In our tests the cohesive energies of 22 transition metals missed by 0.4 eV per atom on average, and a compound carries its elements' errors in proportion.", "The states at the Fermi level are averaged over about 0.1 eV.", "A label such as Co1 counts that element's sites, in the structure's order.", "The formation energy is relative to ferromagnetic bcc Fe and ferromagnetic fcc Co (lower in r²SCAN than its usual form).", "r²SCAN puts the magnetic metals Cr, Fe and Co too low in energy beside many of their compounds, so one that has been made can seem unstable, most of all where that element is among its competing phases. In our tests, the formation energies of CoSb, Co₂P, Zr₂Co, HfCo₂, FeGe, FeSi and Cr₃Si lay about 0.1 to 0.2 eV per atom above measured ones, but those of Pt's alloys with Cr or Fe (CrPt₃, FePt, FePt₃ and Fe₃Pt) lay about as far below.", "r²SCAN can give a metal moments that are too large, or that the real one lacks, and can choose the wrong order."], "values": {"formation_energy_eV_per_atom": -0.108, "energy_above_hull_meV_per_atom": 38, "cohesive_energy_eV_per_atom": 4.81, "band_gap_eV": 0.0, "states_at_fermi_level_per_eV_per_atom": 0.67, "unenhanced_sommerfeld_coefficient_mJ_per_K2_per_mol_of_atoms": 1.59, "density_g_per_cm3": 8.55, "volume_Å3_per_atom": 11.24, "magnetic_order": "ferromagnetic", "kind_of_order_is_decided_in_this_method": true, "net_moment_μB_per_formula_unit": 6.59, "dimensions_of_bonding": 3, "is_polar": false, "nearest_neighbours_Å": {"Fe–Co": 2.43}, "neighbours": {"Fe": "9 Co (6 at 2.43 to 2.44 and 3 at 2.81 to 2.85 Å) and 5 Fe (2 at 2.49, 1 at 2.79 and 2 at 2.81 Å)", "Co1": "4 Fe (2 at 2.43, 1 at 2.81 and 1 at 2.85 Å) and 10 Co (6 at 2.43 to 2.46 and 4 at 2.81 to 2.86 Å)", "Co2": "5 Fe (4 at 2.44 and 1 at 2.83 Å) and 9 Co (4 at 2.44 to 2.46 and 5 at 2.81 to 2.84 Å)"}, "lowest_mixture_of_other_formulas": [{"formula": "Fe3Co4", "space_group": "I4/mmm", "share_of_atoms": 0.778, "formation_energy_eV_per_atom": -0.189, "structure_is_from": "Alexandria"}, {"formula": "Co", "share_of_atoms": 0.222}], "energy_above_that_mixture_meV_per_atom": 38}, "structure": {"cell": {"a": 8.948, "b": 2.814, "c": 5.656, "beta": 108.7}, "sites": [["Fe", "4i", 0.1644, 0, 0.0857], ["Co", "4i", 0.1685, 0, 0.5846], ["Co", "4i", 0.5018, 0, 0.7496]], "relaxed_in": "r²SCAN", "before_relaxation": {"source": "a calculated one from the Alexandria database", "space_group": "C2/m", "cell": {"a": 8.943, "b": 2.82, "c": 5.691, "beta": 109.05}, "sites": [["Fe", "4i", 0.1665, 0, 0.0845], ["Co", "4i", 0.1678, 0, 0.5872], ["Co", "4i", 0.4989, 0, 0.7528]]}}, "notes_on_the_results": {"notes": ["Another structure of this formula, one from Alexandria in space group P4/mmm, lies 27 meV per atom below the crystal. That structure has a formation energy of −0.135 eV per atom and 11.3 Å³ per atom, and is listed with 6 atoms in its primitive cell. On its own mesh of k-points, that structure's gap is zero in r²SCAN."]}, "run_times": {"relaxation_and_ground_state": ["The learned potential PET-OMat, first guess at the structure, which DFT may not use (6 atoms): 8 s on 4 vCPUs (AMD EPYC).", "r²SCAN single point, 10 runs (6 atoms): from 13 s (144 k-points, spin-polarised) to 51 s (756 k-points, spin-polarised, light settings) on 4 vCPUs (Intel Xeon), summing to 6.4 min.", "r²SCAN single point, 31 runs (spin-polarised): from 11 s (6 atoms, 784 k-points, light settings) to 33 s (12 atoms, 756 k-points) on 16 vCPUs (Intel Xeon), summing to 10 min.", "r²SCAN relaxation, 4 runs (spin-polarised): from 21 s (6 atoms, 600 k-points, 7 steps) to 52 s (12 atoms, 400 k-points, 6 steps) on 16 vCPUs (Intel Xeon), summing to 2.5 min.", "r²SCAN single point with band energies, 2 runs (6 atoms, 1,470 k-points, bands at 430 k-points, spin-polarised): 27 to 32 s each on 16 vCPUs (Intel Xeon).", "Together these used 4.1 vCPU-hours."]}}